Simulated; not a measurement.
{"property": "XPS core-level shifts at a defect", "host": "β-Ga₂O₃", "formula": "Ga2O3", "space_group": "C2/m", "defect": "S on a site of O", "symbol": "S_O(+2)", "charge": 2, "series": ["Core-level shifts of S in β-Ga₂O₃", "Core-level shifts of the host's atoms around a guest on a site of O in β-Ga₂O₃"], "method": "Every value is calculated by DFT, and not measured, in the plane-wave PAW program VASP 6.6.1. The cell has 170 sites, on a lattice from r²SCAN in our DFT code, with one mean-value k-point, a cutoff of 410 eV, a finer grid for the density than usual and the PAW files Ga_d_GW, O and S_GW. The start is the lowest state of this charge in an earlier search of many sites, shapes and spins, in r²SCAN and HSE06. Its relaxation is in the meta-GGA r²SCAN, as a closed shell. That state's bonds, charges and core levels are used to choose at most three atoms, within 5.5 Å of the defect. On that structure, r²SCAN, the screened hybrid HSE06 and the GGA PBEsol give each one's binding energy as the difference of two total energies (ΔSCF), without and with a whole core hole. Its electron leaves the cell, the valence electrons relax, and the atoms and the other core electrons are held. The hole has no spin, and there is no spin–orbit coupling. Such an energy holds a constant of the PAW file, so only its shift is given, from a reference in the same supercell. Our own code aligns each cell with the perfect one by its far atoms' core levels, and takes out the potential of a charged defect's images, as Kumagai and Oba's point charges (Phys. Rev. B 89, 195205) in the crystal's calculated static permittivity. Bader charges are from critic2, with the smooth valence density summed in the whole density's basins, so they can differ from all-electron ones. The warm-ups start from neutral atoms' density, which in a charged cell draws a harmless warning from VASP's mixer (BRMIX).", "definitions": "A positive shift is to a higher binding energy. It's that between two peaks of one sample, with one Fermi level, in the limit of few defects. A defect that moves the Fermi level also moves all the peaks together, which isn't counted. A charged defect's own potential is counted, with no screening by free carriers or by a nearby defect of the other sign. The initial-state part is from the Kohn–Sham core level in the ground state, and the screening part is the rest, which is negative where the electrons screen the hole better than at the reference. The final state is the one that an SCF with a closed shell reached, and there are no satellites, widths or intensities. Few atoms lie beside a dilute defect, so a shift doesn't show that its peak could be seen. A small v is a vacancy.", "lab_check": "This method missed its lab check, whose mark was a mean miss of 25%. On 36 shifts of a host's atom with one or two known bonds changed, r²SCAN's mean miss was 0.63 eV, or 56% of the measured shifts' mean size (59% in HSE06 and 52% in PBEsol). Of the 34 that were measured at 0.3 eV or more, it gave 33 the right sign and 1 almost no shift, but it gave the smaller shift of Si–H in silicon the wrong sign. All are lines of O, C, Si, Ge or As, so no metal's line was checked, and none was measured at a lone defect in a bulk crystal. They are of the same bond at a surface, at an interface or in a film, where its strain, screening and charge differ. Our shift was too large in 13 of the 14 where our defect was charged (mostly O–H), and too small in 15 of the 22 where it was neutral. On 6 shifts between two forms of a guest, mostly in heavily doped or implanted samples, r²SCAN's mean miss was 2.55 eV (89%), with every sign right. Most of that miss is from two shifts in SiO₂ between forms of opposite charge, which it made about 2.5 times too large.", "known_error": "In our tests in r²SCAN, a cell about twice as large moved 35 shifts at 16 charged defects by a mean 0.02 eV (1.5% of their mean size) and at most 0.08, and 12 shifts at 6 neutral ones by a mean 0.04 eV (6%) and at most 0.15, at a deep defect in silicon. A cutoff of 600 eV with harder PAW files for the light elements moved 20 shifts by a mean 0.01 eV (0.7%). Like atoms' core levels in the perfect cells differ by up to 0.04 eV, and mostly by under 0.01, so a shift of under 0.1 eV means little. Searching 61 defects again, with three times the random moves, found a lower state at 7 of their 183 stable charges (4%).", "notes": ["In our tests on a few gas molecules, the frozen core of this PAW file for S made S 2p shifts about 6% larger than all-electron ΔSCF's in PySCF."], "lines": [{"line": "S 2p", "atom": "S1", "which": "the defect's own S", "neighbours_in_r²SCAN": "1 O at 1.69 Å and 3 Ga at 2.25 to 2.68 Å", "Bader_charge_in_r²SCAN_e": -0.04, "against": "the line of S_O(0) in the same crystal", "shift_eV": {"r²SCAN": 2.99, "HSE06": 3.11, "PBEsol": 2.79}, "agreement_between_methods": "The three methods agree on the sign. They span 0.32 eV, or 11% of their mean size.", "parts_in_r²SCAN_eV": {"initial_state": 2.9, "screening": 0.09}, "alignment_and_images_included_in_r²SCAN_eV": 0.58, "reference_sites_in_r²SCAN": [{"neighbours": "3 Ga at 2.18 to 2.28 Å", "Bader_charge_e": -0.97}]}, {"line": "O 1s", "atom": "O2", "which": "the O whose bonds the defect changes most, or one of several such, which is on or near a site of its own, 1.7 Å from the nearest part of the defect", "neighbours_in_r²SCAN": "1 S at 1.69 Å and 2 Ga at 1.95 to 2.19 Å", "Bader_charge_in_r²SCAN_e": -1.17, "against": "the line of O on the same kind of site in the perfect crystal", "shift_eV": {"r²SCAN": 2.53, "HSE06": 2.6, "PBEsol": 2.34}, "shift_from_the_mean_line_of_all_its_sites_eV": {"r²SCAN": 2.3, "HSE06": 2.37, "PBEsol": 2.12}, "agreement_between_methods": "The three methods agree on the sign. They span 0.26 eV, or 10% of their mean size.", "parts_in_r²SCAN_eV": {"initial_state": 2.76, "screening": -0.23}, "alignment_and_images_included_in_r²SCAN_eV": 0.65, "reference_sites_in_r²SCAN": [{"share": 0.33, "neighbours": "4 Ga at 1.87 to 2.08 Å", "Bader_charge_e": -1.31, "shift_from_the_mean_eV": 0.1}, {"share": 0.33, "neighbours": "3 Ga at 1.84 to 1.94 Å", "Bader_charge_e": -1.3, "shift_from_the_mean_eV": 0.12}, {"is_this_atom's": true, "share": 0.33, "neighbours": "3 Ga at 1.84 to 1.94 Å", "Bader_charge_e": -1.3, "shift_from_the_mean_eV": -0.22}]}, {"line": "Ga 2p", "atom": "Ga3", "which": "the Ga whose bonds the defect changes most, or one of several such, which is on or near a site of its own, 2.2 Å from the nearest part of the defect", "neighbours_in_r²SCAN": "3 O at 1.80 to 1.84 Å and 1 S at 2.25 Å", "Bader_charge_in_r²SCAN_e": 1.8, "against": "the line of Ga on the same kind of site in the perfect crystal", "shift_eV": {"r²SCAN": 0.91, "HSE06": 0.93, "PBEsol": 0.86}, "shift_from_the_mean_line_of_all_its_sites_eV": {"r²SCAN": 0.96, "HSE06": 0.98, "PBEsol": 0.93}, "agreement_between_methods": "The three methods agree on the sign. They span 0.07 eV, or 8% of their mean size.", "parts_in_r²SCAN_eV": {"initial_state": 1.17, "screening": -0.26}, "alignment_and_images_included_in_r²SCAN_eV": 0.64, "reference_sites_in_r²SCAN": [{"is_this_atom's": true, "share": 0.5, "neighbours": "4 O at 1.84 to 1.87 Å", "Bader_charge_e": 1.91, "shift_from_the_mean_eV": 0.04}, {"share": 0.5, "neighbours": "6 O at 1.94 to 2.08 Å", "Bader_charge_e": 2.0, "shift_from_the_mean_eV": -0.04}]}], "structure_in_r²SCAN": {"shape": "One S lies 0.67 Å from a 3-fold site of O, with 1 O at 1.69 Å and 3 Ga at 2.25 to 2.68 Å. Of the host's other atoms, these have drawn apart: O–Ga from 1.94 to 2.90 Å. The site of O that holds S is of kind 3 of 3, which has 3 Ga at 1.84 to 1.94 Å in the perfect crystal.", "largest_force_eV_per_Å": 0.03, "triplet_above_the_closed_shell_at_this_structure_and_k_point_eV": 2.46, "nearest_and_most_shifted_atoms": {"columns": "atom, x, y and z (Å from the defect's middle), Bader charge (e), and initial-state shift (eV; Ga 2p, O 1s and S 2p) from its own site in the perfect crystal, or for one of the defect's own atoms from its reference", "rows": ["S1 0.000 0.000 0.000 -0.04 +2.90", "O2 -1.403 0.799 0.510 -1.17 +2.76", "Ga3 1.176 -0.194 1.906 +1.80 +1.17", "Ga4 0.936 1.450 -1.607 +1.92 +0.92", "Ga5 0.894 -1.897 -1.664 +1.94 +1.11", "O6 -1.912 -1.828 0.942 -1.28 +0.57", "O7 -0.994 1.310 -2.297 -1.30 +0.72", "Ga8 -2.397 1.238 -1.115 +1.91 +1.08", "O9 -0.364 -0.244 2.907 -1.29 +0.83", "O10 0.539 2.893 -0.353 -1.29 +0.55", "O11 -1.011 -1.787 -2.200 -1.30 +0.67", "O12 1.057 -0.246 -2.831 -1.29 +0.95", "Ga13 -2.338 -1.810 -0.855 +1.92 +0.68", "O14 2.072 1.376 1.836 -1.28 +0.72", "Ga15 -2.234 -0.366 2.166 +2.00 +1.05", "O16 2.037 -1.770 1.766 -1.28 +0.80", "O17 -2.396 1.288 3.366 -1.29 +1.03", "Ga18 -2.250 2.951 2.256 +1.96 +1.09"]}, "references": {"S_O(0)": "One S lies 0.43 Å from a 3-fold site of O, with 3 Ga at 2.18 to 2.28 Å. The site of O that holds S is of kind 3 of 3, which has 3 Ga at 1.84 to 1.94 Å in the perfect crystal."}, "primitive_cell_Å": ["0.0000 3.0398 0.0000", "-1.3888 0.0000 5.6410", "6.1283 -1.5199 0.0022"], "supercell_matrix": [[-2, -2, -1], [-4, 1, 0], [1, -1, -2]], "nearest_image_Å": 12.6}, "run_times": ["r²SCAN relaxation in VASP, with core levels and a triplet's single point, 2 runs (170 atoms): 1,319 to 1,606 s each on 16 vCPUs (AMD EPYC).", "r²SCAN relaxation of the perfect cell in VASP, with core levels (170 atoms): 1,010 s on 16 vCPUs (AMD EPYC).", "r²SCAN single point in VASP, and its Bader charges in critic2, 3 runs (170 atoms): 513 to 614 s each on 16 vCPUs (AMD EPYC, Intel Xeon).", "r²SCAN single points without a core hole and with each, in VASP, from a semilocal warm-up, 4 runs (170 atoms): 945 to 2,180 s each on 16 vCPUs (AMD EPYC, Intel Xeon).", "HSE06 single point without a core hole, in VASP, from a semilocal warm-up, 3 runs (170 atoms): 2,256 to 3,185 s each on 16 vCPUs (AMD EPYC).", "HSE06 single point with a core hole, in VASP, from a semilocal warm-up, 9 runs (170 atoms): 2,048 to 3,729 s each on 16 vCPUs (AMD EPYC, Intel Xeon).", "PBEsol single points without a core hole and with each, in VASP, from a semilocal warm-up, 4 runs (170 atoms): 679 to 1,366 s each on 16 vCPUs (AMD EPYC).", "PBEsol single point without a core hole, in VASP, from a semilocal warm-up (170 atoms): 371 s on 16 vCPUs (AMD EPYC)."]}